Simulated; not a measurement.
{"formula": "CaMnTeO6", "space_group": "P312", "property": "lattice thermal conductivity", "of": {"temperature_K": 600}, "method": {"name": "the phonons' Boltzmann equation with three-phonon, four-phonon and isotope scattering but none by spins, and wave-like tunnelling between branches, on forces from r²SCAN+U", "program": "The DFT code, phono3py 4.13 and FourPhonon 1.3, with our own scripts for the force constants", "known_error": "In our test of r²SCAN near 300 K on 44 crystals that are bonded in three dimensions, it lay typically 13% above single crystals' measured values and 50% above polycrystals', and one in ten was off by a factor of 2. None of those was a metal or a magnet, or held hydrogen."}, "notes": ["The crystal is taken as perfectly ordered, and any mixing of its elements on one kind of site, as in a solid solution, would usually lower the conductivity, and greatly if their masses differ widely.", "The conductivity is a mean over directions, for the perfect lattice as it is at 0 K, whether or not that survives to this temperature.", "The force constants were fitted to the forces in 40 randomly displaced supercells, with Born charges found by perturbation theory with PBEsol+U, on the crystal as relaxed in that, with a U of 3.9 eV on Mn.", "The strongest bonds set the cubic forces' share, which says little of a loosely held atom.", "The carriers' medians are weighted by the heat that each mode carries, and that of the free path needn't be the product of the other two. These medians follow whichever modes still carry the heat, so more scattering can raise them.", "The carriers' speed along a direction is only its part that way, and the figures that name no direction are of the mean.", "Branches are counted from the lowest at each wavevector.", "The phonons' mesh has 1,331 wavevectors, and a listed mode's share of the heat is that of all its equivalent wavevectors together. The modes nearest Γ also stand for the longer waves that the mesh misses, so their shares, and those of the lowest frequencies, depend on the mesh.", "Tunnelling between branches is in the conductivity, and is left out of the shares of the heat and of the medians.", "The heat capacity and the diffusivity too are the vibrations' alone.", "Wavevectors q are in the reciprocal axes of the conventional cell.", "The values leave out spin–orbit coupling.", "The remaining notes are on the crystal's structure and ground state.", "In our tests on oxides, the gap in r²SCAN with a U missed measured ones by 0.5 eV on average, and was about as often too wide as too narrow.", "r²SCAN+U can choose the wrong magnetic order, or give one to a crystal that really has none."], "values": {"conductivity_W_per_m_K": 6.2, "conductivity_by_axis_W_per_m_K": {"a": 7.9, "b": 7.9, "c": 2.9}, "isotopically_pure_conductivity_W_per_m_K": 6.3, "conductivity_in_100_nm_grains_W_per_m_K": 4.8, "conductivity_by_axis_within_one_100_nm_grain_W_per_m_K": {"a": 6.0, "b": 6.0, "c": 2.3}, "frequency_below_which_heat_is_carried_in_100_nm_grains_cm-1": {"50%": 104, "90%": 278}, "percent_of_heat_by_the_lowest_three_branches_in_100_nm_grains": 80, "lattice_thermal_diffusivity_mm2_per_s": 2.0, "isochoric_heat_capacity_MJ_per_m3_K": 3.04, "heat_carriers": {"median_free_path_nm": 18, "median_speed_km_per_s": 3.3, "median_lifetime_ps": 5.4, "percent_of_heat_capacity_that_carries_half_the_heat": 1.5}, "heat_carriers_along_the_best_direction": {"median_speed_km_per_s": 2.8, "median_lifetime_ps": 5.1, "percent_of_heat_capacity_that_carries_half_the_heat": 0.94}, "heat_carriers_along_the_worst_direction": {"median_speed_km_per_s": 1.8, "median_lifetime_ps": 6.0, "percent_of_heat_capacity_that_carries_half_the_heat": 0.63}, "frequency_below_which_heat_is_carried_cm-1": {"50%": 94, "90%": 217}, "percent_of_heat_by_frequency_cm-1": {"0 to 50": 14, "50 to 100": 41, "100 to 150": 27, "150 to 200": 7, "200 to 250": 3, "250 to 300": 1, "300 to 350": 4, "over 350": 4}, "percent_of_heat_by_branch": {"1": 18, "2": 27, "3": 39, "4": 3, "5": 1, "6": 1, "7 to 27": 10}, "modes_that_carry_the_most_heat": [{"branch": 3, "at": "q = (1/11, 0, 0)", "equivalent_wavevectors": 6, "frequency_cm-1": 52, "speed_km_per_s": 7.4, "lifetime_ps": 28, "percent_of_heat": 8.2}, {"branch": 3, "at": "q = (1/11, 0, 1/11)", "equivalent_wavevectors": 12, "frequency_cm-1": 59, "speed_km_per_s": 6.7, "lifetime_ps": 9.5, "percent_of_heat": 3.8}, {"branch": 1, "at": "q = (1/11, 0, 1/11)", "equivalent_wavevectors": 12, "frequency_cm-1": 31, "speed_km_per_s": 3.4, "lifetime_ps": 24, "percent_of_heat": 2.4}, {"branch": 2, "at": "q = (1/11, 0, 1/11)", "equivalent_wavevectors": 12, "frequency_cm-1": 33, "speed_km_per_s": 3.9, "lifetime_ps": 16, "percent_of_heat": 2.1}, {"branch": 3, "at": "q = (2/11, 0, 1/11)", "equivalent_wavevectors": 12, "frequency_cm-1": 105, "speed_km_per_s": 6.7, "lifetime_ps": 6.5, "percent_of_heat": 1.9}, {"branch": 3, "at": "q = (1/11, 1/11, 0)", "equivalent_wavevectors": 6, "frequency_cm-1": 88, "speed_km_per_s": 7.0, "lifetime_ps": 9.1, "percent_of_heat": 1.7}, {"branch": 2, "at": "q = (1/11, 0, 0)", "equivalent_wavevectors": 6, "frequency_cm-1": 29, "speed_km_per_s": 4.1, "lifetime_ps": 18, "percent_of_heat": 1.6}, {"branch": 3, "at": "q = (2/11, 0, 0)", "equivalent_wavevectors": 6, "frequency_cm-1": 102, "speed_km_per_s": 7.0, "lifetime_ps": 8.9, "percent_of_heat": 1.6}], "heat_capacity_weighted_anharmonic_linewidth_percent_of_frequency": 1.8, "cubic_forces_at_classical_thermal_displacements_percent_of_harmonic": 19, "four_phonon_percent_of_heat_carrying_phonons_scattering": 7, "tunnelling_percent_of_conductivity": 5}, "structure": {"cell": {"a": 5.051, "c": 5.057}, "sites": [["Ca", "1a", 0, 0, 0], ["Mn", "1d", "1/3", "2/3", 0.5], ["Te", "1f", "2/3", "1/3", 0.5], ["O", "6l", 0.0031, 0.3732, 0.7099]], "relaxed_in": "r²SCAN+U (U = 1.7 eV on Mn)", "starting_structure": "a calculated one, made by putting other elements into a structure from the Materials Project or the Crystallography Open Database and relaxing it with the learned potential PET-OMat"}, "ground_state": {"method": "r²SCAN+U", "program": "dft", "energy_above_hull_meV_per_atom": 0, "magnetic_order": "antiferromagnetic"}, "notes_on_the_results": {"notes": ["The forces are those of the antiferromagnetic state that was calculated, at 0 K. Its spins then have less symmetry than the crystal, so the fit averages the force constants over their domains, and misses the harmonic forces by 0.8%. Heat that the spins carry is left out, and so is their scattering of phonons. That scattering would lower the lattice's part, above all where the spins are disordered. In our test at 300 K, MnF₂, MnO and MnTe, and NiO and Fe₂O₃ with a U, came out at 0.7 to 1.4 times their measured conductivities, but Cr₂O₃ at 3.4 times.", "The conductivity would be 8% higher without four-phonon scattering, and unchanged in the relaxation-time approximation.", "Our own correction for the longest sound waves, which phono3py's mesh samples poorly, gives 9% of the conductivity.", "The grains' walls are taken to scatter every phonon. The conductivity in grains includes 0.31 W/(m K) of tunnelling, which was calculated again with the walls' scattering added to the modes' widths. The values by axis within one grain include tunnelling.", "Tunnelling isn't calculated again for the mean values without four-phonon scattering and with one isotope of each element, but is held at 0.31 W/(m K).", "By the fitted force constants, the lowest optical mode at Γ is 190 cm⁻¹, with 41% of its kinetic energy on O, 24% on Ca, 22% on Mn and 13% on Te; and the lowest mode of the waves that double the cell, at A, is 75 cm⁻¹, moving the atoms mostly perpendicular to c, with 48% of its kinetic energy on Te, 33% on O and 20% on Mn. A mode can be low because its atoms are heavy, so these shares needn't show which atom is held most loosely.", "A separate calculation of its harmonic spectrum, by frozen waves, found no imaginary mode at its own wavevectors."]}, "run_times": {"this_property": ["Drawing of randomly displaced supercells: 4 s on 4 vCPUs (AMD EPYC).", "r²SCAN+U single point, 44 runs (spin-polarised): from 28 s (144 atoms, 2 k-points) to 2.8 min (180 atoms, 6 k-points) on 16 vCPUs (AMD EPYC), summing to 42 min.", "PBEsol+U single point, 2 runs (36 atoms, spin-polarised): 20 s (30 k-points) and 34 s (96 k-points) on 16 vCPUs (AMD EPYC).", "PBEsol+U relaxation (36 atoms, 30 k-points, spin-polarised, 6 steps): 31 s on 16 vCPUs (AMD EPYC).", "PBEsol+U single point with band energies, 2 runs (36 atoms, 96 k-points, spin-polarised): 1.7 min (bands at 56 k-points) and 2.4 min (bands at 42 k-points) on 16 vCPUs (AMD EPYC).", "PBEsol+U DFPT permittivity and Born charges with their ground state (36 atoms, 36 k-points, 4×4×4 k-mesh for the field's response in a reduced basis, spin-polarised): 8.8 min on 16 vCPUs (AMD EPYC).", "phono3py and FourPhonon, phonon Boltzmann transport with three-phonon scattering and randomly sampled four-phonon processes, after a fit of force constants to given forces (9 atoms, 1,331 three-phonon q-points): 5.4 min on 16 vCPUs (AMD EPYC).", "Together these used 17 vCPU-hours."]}}